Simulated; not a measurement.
{"material": "amorphous NdScO₃ on 4H-SiC", "family": "amorphous insulators on GaN and silicon carbide", "design": {"channel": "4H-SiC", "host": "Sc", "guest": "Nd", "share": 0.5, "nitrogen": 0}, "what": "one periodic stack of amorphous NdScO₃ and 4H-SiC(0001), with two interfaces", "formula": "Nd19Sc19C120H24O69Si120", "method": "Quenched from the melt with the learned potential PET-MAD, and partly relaxed in r²SCAN (our DFT code) with the channel's inner planes held. The barriers use this stack's line-up, HSE06 edges for the channel, and dielectric-dependent PBE0 edges for the vibrating glass. The channel is two mirrored halves, whose backs are capped with hydrogen and face each other across a gap.", "check_against_measurements": {"summary": "Barriers for holes were compared with 18 photoemission values from three groups, mostly of simple oxides on GaN. A change of insulator within one group's values was 0.63 eV off, against 1.03 eV for predicting no change, but among the metal oxides alone it was hardly better than predicting no change. Barriers for electrons failed the same check (1.6 eV off, no better than no change), and oxynitrides, the interface's own dipole and the other properties are unchecked.", "properties": {"barrier for holes": {"bar": "missed, with an error in a change of 0.63 eV, where 0.5 was allowed and predicting no change gives 1.03", "least_change_taken_as_resolved": "0.65 eV"}}, "failed": {"barrier for electrons": "an error in a change of 1.63 eV, against a bar of 0.50 and 1.60 for predicting no change"}}, "known_limit": "Against 12 measured cases on GaN and SiC, ten of this method's conduction edges were within about 0.8 eV, as often high as low. MgO's was about 3 eV too low, and that of an oxide of Al and Ti 1.5 eV too high. So a change in the barrier for electrons between insulators was no better than predicting none. Where our DFT code holds a lanthanide's 4f shell in the core, it uses pslibrary's PAW files with an added f projector. That projector was set by agreement with VASP, so a repeat in VASP isn't wholly independent.", "caveats": ["The learned potential treated Nd as La. DFT has Nd with its 4f shell in the core, so the edges leave out any 4f levels.", "By our own rule, a cell is partly crystallised if its cations' strongest Bragg peak is over half a perfect crystal's. Glassy ones have 0.15 to 0.4 of it, and some lie between.", "The hybrid's gaps of these glasses can miss those of real films by about 2 eV either way. Silica's is 9.9 eV against a measured 8.9 (Afanas'ev and Stesmans, 2000), and MgO's barriers on GaN are 2.3 eV for holes and 0.1 for electrons, against a measured 1.2 and 2.8 (Supardan and colleagues, 2019)."], "quench_ps": 13.8, "partly_crystallised": false, "strongest_bragg_peak_of_the_cations": 0.303, "barriers_ev": {"electrons": 0.53, "holes": 1.694}, "r2scan_gap_at_one_k_point_ev": 1.504, "largest_force_left_ev_angstrom": 0.246, "structure_from_learned_potential": {"lattice_angstrom": [[9.228, 5.328, 0.0], [-9.228, 5.328, 0.0], [0.0, 0.0, 46.129]], "sites_fractional": [["Si", 0.9993, 0.5007, 0.5939], ["Si", 0.1677, 0.8364, 0.594], ["Si", 0.0081, 0.0049, 0.5938], ["Si", 0.1659, 0.3366, 0.5956], ["Si", 0.3321, 0.6696, 0.5951], ["Si", 0.3362, 0.168, 0.5949], ["Si", 0.4967, 0.5009, 0.5937], ["Si", 0.6619, 0.8308, 0.5928], ["Si", 0.5032, 0.0057, 0.5949], ["Si", 0.6678, 0.3381, 0.594], ["Si", 0.8346, 0.6719, 0.5925], ["Si", 0.8327, 0.1671, 0.5959], ["C", 0.166, 0.6677, 0.5809], ["C", 0.3346, 0.0016, 0.5807], ["C", 0.1708, 0.1728, 0.5809], ["C", 0.3315, 0.5027, 0.5811], ["C", 0.4978, 0.8355, 0.5806], ["C", 0.5005, 0.3358, 0.5807], ["C", 0.6649, 0.6658, 0.5798], ["C", 0.8344, 0.0004, 0.5818], ["C", 0.6696, 0.1712, 0.5811], ["C", 0.8348, 0.5036, 0.5803], ["C", 0.0021, 0.8365, 0.5799], ["C", 0.9987, 0.3335, 0.5815], ["Si", 0.1667, 0.6668, 0.5397], ["Si", 0.3335, 0.0003, 0.5397], ["Si", 0.1676, 0.1681, 0.5398], ["Si", 0.3327, 0.5003, 0.5398], ["Si", 0.499, 0.8336, 0.5396], ["Si", 0.4998, 0.3335, 0.5396], ["Si", 0.6661, 0.6662, 0.5391], ["Si", 0.8336, 0.0005, 0.54], ["Si", 0.6672, 0.1674, 0.5399], ["Si", 0.8336, 0.5003, 0.5393], ["Si", 0.0006, 0.8341, 0.5392], ["Si", 0.9996, 0.333, 0.5399], ["C", 0.1667, 0.5, 0.526], ["C", 0.3333, 0.8333, 0.526], ["C", 0.1667, 1.0, 0.526], ["C", 0.3333, 0.3333, 0.526], ["C", 0.5, 0.6667, 0.526], ["C", 0.5, 0.1667, 0.526], ["C", 0.6667, 0.5, 0.526], ["C", 0.8333, 0.8333, 0.526], ["C", 0.6667, 1.0, 0.526], ["C", 0.8333, 0.3333, 0.526], ["C", 0.0, 0.6667, 0.526], ["C", 0.0, 0.1667, 0.526], ["Si", 0.1667, 0.5, 0.4849], ["Si", 0.3333, 0.8333, 0.4849], ["Si", 0.1667, 1.0, 0.4849], ["Si", 0.3333, 0.3333, 0.4849], ["Si", 0.5, 0.6667, 0.4849], ["Si", 0.5, 0.1667, 0.4849], ["Si", 0.6667, 0.5, 0.4849], ["Si", 0.8333, 0.8333, 0.4849], ["Si", 0.6667, 1.0, 0.4849], ["Si", 0.8333, 0.3333, 0.4849], ["Si", 0.0, 0.6667, 0.4849], ["Si", 0.0, 0.1667, 0.4849], ["C", 0.1667, 0.6667, 0.4712], ["C", 0.3333, 0.0, 0.4712], ["C", 0.1667, 0.1667, 0.4712], ["C", 0.3333, 0.5, 0.4712], ["C", 0.5, 0.8333, 0.4712], ["C", 0.5, 0.3333, 0.4712], ["C", 0.6667, 0.6667, 0.4712], ["C", 0.8333, 0.0, 0.4712], ["C", 0.6667, 0.1667, 0.4712], ["C", 0.8333, 0.5, 0.4712], ["C", 0.0, 0.8333, 0.4712], ["C", 0.0, 0.3333, 0.4712], ["Si", 0.1667, 0.6667, 0.4303], ["Si", 0.3333, 0.0, 0.4303], ["Si", 0.1667, 0.1667, 0.4303], ["Si", 0.3333, 0.5, 0.4303], ["Si", 0.5, 0.8333, 0.4303], ["Si", 0.5, 0.3333, 0.4303], ["Si", 0.6667, 0.6667, 0.4303], ["Si", 0.8333, 0.0, 0.4303], ["Si", 0.6667, 0.1667, 0.4303], ["Si", 0.8333, 0.5, 0.4303], ["Si", 0.0, 0.8333, 0.4303], ["Si", 0.0, 0.3333, 0.4303], ["C", 1.0, 0.5, 0.4168], ["C", 0.1667, 0.8333, 0.4168], ["C", 0.0, 0.0, 0.4168], ["C", 0.1667, 0.3333, 0.4168], ["C", 0.3333, 0.6667, 0.4168], ["C", 0.3333, 0.1667, 0.4168], ["C", 0.5, 0.5, 0.4168], ["C", 0.6667, 0.8333, 0.4168], ["C", 0.5, 1.0, 0.4168], ["C", 0.6667, 0.3333, 0.4168], ["C", 0.8333, 0.6667, 0.4168], ["C", 0.8333, 0.1667, 0.4168], ["Si", 1.0, 0.5, 0.3757], ["Si", 0.1667, 0.8333, 0.3757], ["Si", 0.0, 0.0, 0.3757], ["Si", 0.1667, 0.3333, 0.3757], ["Si", 0.3333, 0.6667, 0.3757], ["Si", 0.3333, 0.1667, 0.3757], ["Si", 0.5, 0.5, 0.3757], ["Si", 0.6667, 0.8333, 0.3757], ["Si", 0.5, 1.0, 0.3757], ["Si", 0.6667, 0.3333, 0.3757], ["Si", 0.8333, 0.6667, 0.3757], ["Si", 0.8333, 0.1667, 0.3757], ["C", 0.1667, 0.6667, 0.3621], ["C", 0.3333, 0.0, 0.3621], ["C", 0.1667, 0.1667, 0.3621], ["C", 0.3333, 0.5, 0.3621], ["C", 0.5, 0.8333, 0.3621], ["C", 0.5, 0.3333, 0.3621], ["C", 0.6667, 0.6667, 0.3621], ["C", 0.8333, 0.0, 0.3621], ["C", 0.6667, 0.1667, 0.3621], ["C", 0.8333, 0.5, 0.3621], ["C", 0.0, 0.8333, 0.3621], ["C", 0.0, 0.3333, 0.3621], ["H", 0.1667, 0.6667, 0.3389], ["H", 0.3333, 0.0, 0.3389], ["H", 0.1667, 0.1667, 0.3389], ["H", 0.3333, 0.5, 0.3389], ["H", 0.5, 0.8333, 0.3389], ["H", 0.5, 0.3333, 0.3389], ["H", 0.6667, 0.6667, 0.3389], ["H", 0.8333, 0.0, 0.3389], ["H", 0.6667, 0.1667, 0.3389], ["H", 0.8333, 0.5, 0.3389], ["H", 0.0, 0.8333, 0.3389], ["H", 0.0, 0.3333, 0.3389], ["Si", 0.0002, 0.5013, 0.9983], ["Si", 0.1643, 0.8313, 0.9996], ["Si", 0.9994, 0.0019, 0.9999], ["Si", 0.1639, 0.329, 0.997], ["Si", 0.3353, 0.6652, 0.9997], ["Si", 0.3368, 0.1672, 0.9999], ["Si", 0.5005, 0.5005, 0.9988], ["Si", 0.6666, 0.8405, 0.9997], ["Si", 0.4962, 0.9972, 0.0068], ["Si", 0.6661, 0.3338, 0.0], ["Si", 0.831, 0.6685, 0.9981], ["Si", 0.8354, 0.1688, 1.0], ["C", 0.1673, 0.6663, 0.013], ["C", 0.329, 0.9979, 0.0146], ["C", 0.1676, 0.1666, 0.013], ["C", 0.3312, 0.4962, 0.0124], ["C", 0.4989, 0.8311, 0.0151], ["C", 0.5015, 0.3352, 0.0138], ["C", 0.6661, 0.6703, 0.0125], ["C", 0.834, 0.0026, 0.014], ["C", 0.6671, 0.167, 0.0141], ["C", 0.8335, 0.5024, 0.0126], ["C", 0.998, 0.8332, 0.0129], ["C", 0.0011, 0.3351, 0.0126], ["Si", 0.1664, 0.6661, 0.0541], ["Si", 0.3321, 0.9995, 0.0554], ["Si", 0.1669, 0.1672, 0.054], ["Si", 0.3324, 0.4985, 0.0538], ["Si", 0.4998, 0.8324, 0.0556], ["Si", 0.5002, 0.3343, 0.0544], ["Si", 0.6668, 0.6672, 0.0539], ["Si", 0.8337, 0.0005, 0.0546], ["Si", 0.6671, 0.167, 0.0552], ["Si", 0.8335, 0.501, 0.054], ["Si", 0.9992, 0.833, 0.0541], ["Si", 0.0009, 0.334, 0.0539], ["C", 0.1667, 0.5, 0.0681], ["C", 0.3333, 0.8333, 0.0681], ["C", 0.1667, 1.0, 0.0681], ["C", 0.3333, 0.3333, 0.0681], ["C", 0.5, 0.6667, 0.0681], ["C", 0.5, 0.1667, 0.0681], ["C", 0.6667, 0.5, 0.0681], ["C", 0.8333, 0.8333, 0.0681], ["C", 0.6667, 1.0, 0.0681], ["C", 0.8333, 0.3333, 0.0681], ["C", 0.0, 0.6667, 0.0681], ["C", 0.0, 0.1667, 0.0681], ["Si", 0.1667, 0.5, 0.1092], ["Si", 0.3333, 0.8333, 0.1092], ["Si", 0.1667, 1.0, 0.1092], ["Si", 0.3333, 0.3333, 0.1092], ["Si", 0.5, 0.6667, 0.1092], ["Si", 0.5, 0.1667, 0.1092], ["Si", 0.6667, 0.5, 0.1092], ["Si", 0.8333, 0.8333, 0.1092], ["Si", 0.6667, 1.0, 0.1092], ["Si", 0.8333, 0.3333, 0.1092], ["Si", 0.0, 0.6667, 0.1092], ["Si", 0.0, 0.1667, 0.1092], ["C", 0.1667, 0.6667, 0.1228], ["C", 0.3333, 0.0, 0.1228], ["C", 0.1667, 0.1667, 0.1228], ["C", 0.3333, 0.5, 0.1228], ["C", 0.5, 0.8333, 0.1228], ["C", 0.5, 0.3333, 0.1228], ["C", 0.6667, 0.6667, 0.1228], ["C", 0.8333, 0.0, 0.1228], ["C", 0.6667, 0.1667, 0.1228], ["C", 0.8333, 0.5, 0.1228], ["C", 0.0, 0.8333, 0.1228], ["C", 0.0, 0.3333, 0.1228], ["Si", 0.1667, 0.6667, 0.1638], ["Si", 0.3333, 0.0, 0.1638], ["Si", 0.1667, 0.1667, 0.1638], ["Si", 0.3333, 0.5, 0.1638], ["Si", 0.5, 0.8333, 0.1638], ["Si", 0.5, 0.3333, 0.1638], ["Si", 0.6667, 0.6667, 0.1638], ["Si", 0.8333, 0.0, 0.1638], ["Si", 0.6667, 0.1667, 0.1638], ["Si", 0.8333, 0.5, 0.1638], ["Si", 0.0, 0.8333, 0.1638], ["Si", 0.0, 0.3333, 0.1638], ["C", 1.0, 0.5, 0.1773], ["C", 0.1667, 0.8333, 0.1773], ["C", 0.0, 0.0, 0.1773], ["C", 0.1667, 0.3333, 0.1773], ["C", 0.3333, 0.6667, 0.1773], ["C", 0.3333, 0.1667, 0.1773], ["C", 0.5, 0.5, 0.1773], ["C", 0.6667, 0.8333, 0.1773], ["C", 0.5, 1.0, 0.1773], ["C", 0.6667, 0.3333, 0.1773], ["C", 0.8333, 0.6667, 0.1773], ["C", 0.8333, 0.1667, 0.1773], ["Si", 1.0, 0.5, 0.2183], ["Si", 0.1667, 0.8333, 0.2183], ["Si", 0.0, 0.0, 0.2183], ["Si", 0.1667, 0.3333, 0.2183], ["Si", 0.3333, 0.6667, 0.2183], ["Si", 0.3333, 0.1667, 0.2183], ["Si", 0.5, 0.5, 0.2183], ["Si", 0.6667, 0.8333, 0.2183], ["Si", 0.5, 1.0, 0.2183], ["Si", 0.6667, 0.3333, 0.2183], ["Si", 0.8333, 0.6667, 0.2183], ["Si", 0.8333, 0.1667, 0.2183], ["C", 0.1667, 0.6667, 0.232], ["C", 0.3333, 0.0, 0.232], ["C", 0.1667, 0.1667, 0.232], ["C", 0.3333, 0.5, 0.232], ["C", 0.5, 0.8333, 0.232], ["C", 0.5, 0.3333, 0.232], ["C", 0.6667, 0.6667, 0.232], ["C", 0.8333, 0.0, 0.232], ["C", 0.6667, 0.1667, 0.232], ["C", 0.8333, 0.5, 0.232], ["C", 0.0, 0.8333, 0.232], ["C", 0.0, 0.3333, 0.232], ["H", 0.1667, 0.6667, 0.2552], ["H", 0.3333, 0.0, 0.2552], ["H", 0.1667, 0.1667, 0.2552], ["H", 0.3333, 0.5, 0.2552], ["H", 0.5, 0.8333, 0.2552], ["H", 0.5, 0.3333, 0.2552], ["H", 0.6667, 0.6667, 0.2552], ["H", 0.8333, 0.0, 0.2552], ["H", 0.6667, 0.1667, 0.2552], ["H", 0.8333, 0.5, 0.2552], ["H", 0.0, 0.8333, 0.2552], ["H", 0.0, 0.3333, 0.2552], ["O", 0.3369, 0.19, 0.8168], ["O", 0.9466, 0.037, 0.7036], ["Sc", 0.1582, 0.5003, 0.6606], ["O", 0.6415, 0.4313, 0.8086], ["Sc", 0.5361, 0.9715, 0.8256], ["O", 0.2414, 0.5592, 0.7579], ["Sc", 0.7056, 0.2243, 0.8776], ["O", 0.3267, 0.6671, 0.6313], ["O", 0.6732, 0.6896, 0.6792], ["O", 0.075, 0.5019, 0.8311], ["O", 0.4311, 0.1317, 0.7594], ["Sc", 0.6826, 0.569, 0.7129], ["O", 0.2942, 0.072, 0.6951], ["O", 0.9852, 0.0263, 0.8453], ["Sc", 0.3713, 0.0386, 0.888], ["Sc", 0.1211, 0.0666, 0.8792], ["O", 0.8367, 0.6761, 0.6286], ["Sc", 0.9523, 0.1328, 0.9344], ["O", 0.4931, 0.5046, 0.63], ["Nd", 0.8427, 0.9649, 0.6561], ["O", 0.2582, 0.2777, 0.7293], ["O", 0.5253, 0.0918, 0.8559], ["Nd", 0.0084, 0.5795, 0.7251], ["O", 0.8914, 0.931, 0.9078], ["O", 0.5343, 0.384, 0.6851], ["O", 0.3431, 0.1675, 0.63], ["Nd", 0.7574, 0.2745, 0.6689], ["O", 0.9928, 0.9527, 0.7762], ["O", 0.6578, 0.8604, 0.9649], ["Nd", 0.6475, 0.6991, 0.9308], ["O", 0.5583, 0.4178, 0.7443], ["Nd", 0.0173, 0.6575, 0.8621], ["Sc", 0.8256, 0.018, 0.8718], ["Nd", 0.8423, 0.3791, 0.8114], ["O", 0.1874, 0.92, 0.861], ["O", 0.0012, 0.5073, 0.9629], ["Nd", 0.7952, 0.6482, 0.7801], ["O", 0.1656, 0.8003, 0.7487], ["Sc", 0.4646, 0.3044, 0.7851], ["Sc", 0.0807, 0.3694, 0.867], ["O", 0.567, 0.2117, 0.9098], ["Sc", 0.0281, 0.8707, 0.9367], ["O", 0.8689, 0.4772, 0.7652], ["O", 0.5952, 0.6665, 0.7407], ["Nd", 0.8199, 0.4659, 0.9288], ["O", 0.9898, 0.003, 0.9643], ["O", 0.3856, 0.448, 0.7873], ["Sc", 0.6621, 0.5175, 0.6522], ["Nd", 0.2879, 0.2707, 0.6658], ["Nd", 0.1769, 0.9533, 0.8104], ["O", 0.9813, 0.6958, 0.9123], ["O", 0.6247, 0.1866, 0.7127], ["Nd", 0.0269, 0.2573, 0.7333], ["O", 0.5066, 0.5023, 0.9634], ["O", 0.1639, 0.3468, 0.6315], ["O", 0.5397, 0.8634, 0.6807], ["Sc", 0.206, 0.4535, 0.8042], ["O", 0.881, 0.7121, 0.7297], ["O", 0.8697, 0.2153, 0.8521], ["Nd", 0.356, 0.9216, 0.6664], ["O", 0.1607, 0.8302, 0.6297], ["O", 0.6476, 0.8136, 0.6279], ["O", 0.8276, 0.6737, 0.962], ["O", 0.669, 0.3208, 0.9652], ["Sc", 0.6149, 0.1096, 0.755], ["O", 0.5129, 0.018, 0.6298], ["Nd", 0.3459, 0.3037, 0.9294], ["O", 0.8315, 0.1614, 0.6319], ["O", 0.1607, 0.8314, 0.9644], ["O", 0.8287, 0.5312, 0.6814], ["Sc", 0.9966, 0.6647, 0.6519], ["Nd", 0.6803, 0.8831, 0.7205], ["O", 0.8306, 0.1678, 0.9646], ["O", 0.7884, 0.4338, 0.8706], ["O", 0.954, 0.7017, 0.8161], ["Nd", 0.209, 0.6796, 0.9304], ["O", 0.1965, 0.0202, 0.916], ["Nd", 0.0963, 0.9631, 0.7306], ["O", 0.1518, 0.3083, 0.9615], ["Sc", 0.3923, 0.4903, 0.7458], ["O", 0.6753, 0.3568, 0.6297], ["O", 0.4028, 0.8977, 0.9119], ["O", 0.9986, 0.5024, 0.6304], ["Sc", 0.4597, 0.231, 0.7197], ["O", 0.0802, 0.5108, 0.8941], ["O", 0.5069, 0.8997, 0.7484], ["O", 0.5229, 0.5151, 0.9008], ["Sc", 0.492, 0.6813, 0.6588], ["O", 0.3541, 0.6757, 0.965], ["O", 0.0284, 0.2908, 0.7879], ["Sc", 0.3186, 0.7744, 0.7659], ["O", 0.0826, 0.2234, 0.8987], ["O", 0.148, 0.6813, 0.68], ["Nd", 0.4686, 0.4038, 0.8513], ["O", 0.9937, 0.372, 0.6918], ["O", 0.2585, 0.4119, 0.8442], ["Nd", 0.8756, 0.0573, 0.8024], ["O", 0.6755, 0.9129, 0.8406], ["O", 0.3425, 0.8448, 0.8064], ["O", 0.0256, 0.0104, 0.6291], ["O", 0.336, 0.216, 0.8793], ["O", 0.3545, 0.1631, 0.9655], ["O", 0.8013, 0.0936, 0.7498], ["Nd", 0.5802, 0.0613, 0.9435], ["O", 0.672, 0.1257, 0.7984], ["O", 0.3261, 0.5137, 0.6814], ["O", 0.7697, 0.1112, 0.9069]]}, "structure_after_r2scan": {"lattice_angstrom": [[9.228, 5.328, 0.0], [-9.228, 5.328, 0.0], [0.0, 0.0, 46.129]], "sites_fractional": [["Si", 0.9999, 0.499, 0.5938], ["Si", 0.1691, 0.8357, 0.5939], ["Si", 0.0066, 0.0022, 0.5942], ["Si", 0.1667, 0.3338, 0.5959], ["Si", 0.3329, 0.668, 0.5951], ["Si", 0.3358, 0.1667, 0.5951], ["Si", 0.4979, 0.4996, 0.5938], ["Si", 0.6628, 0.8297, 0.593], ["Si", 0.5031, 0.004, 0.5952], ["Si", 0.6681, 0.3361, 0.5941], ["Si", 0.8351, 0.6698, 0.5924], ["Si", 0.8328, 0.1657, 0.596], ["C", 0.1667, 0.6665, 0.581], ["C", 0.3351, 0.0008, 0.5807], ["C", 0.1698, 0.17, 0.5811], ["C", 0.3321, 0.5008, 0.5813], ["C", 0.4985, 0.8343, 0.5808], ["C", 0.5009, 0.3344, 0.5808], ["C", 0.6658, 0.665, 0.5799], ["C", 0.8342, 0.9995, 0.5818], ["C", 0.6696, 0.1695, 0.5812], ["C", 0.8352, 0.5017, 0.5803], ["C", 0.0025, 0.8351, 0.5801], ["C", 0.9996, 0.332, 0.5817], ["Si", 0.1669, 0.6666, 0.5398], ["Si", 0.3336, 0.0001, 0.5399], ["Si", 0.1674, 0.1676, 0.54], ["Si", 0.3328, 0.4999, 0.54], ["Si", 0.499, 0.8333, 0.5398], ["Si", 0.4999, 0.3333, 0.5398], ["Si", 0.6662, 0.6659, 0.5392], ["Si", 0.8335, 0.0003, 0.5401], ["Si", 0.6673, 0.1671, 0.54], ["Si", 0.8337, 0.5, 0.5394], ["Si", 0.0007, 0.8338, 0.5393], ["Si", 0.9997, 0.3327, 0.5401], ["C", 0.1667, 0.5, 0.526], ["C", 0.3333, 0.8333, 0.526], ["C", 0.1667, 1.0, 0.526], ["C", 0.3333, 0.3333, 0.526], ["C", 0.5, 0.6667, 0.526], ["C", 0.5, 0.1667, 0.526], ["C", 0.6667, 0.5, 0.526], ["C", 0.8333, 0.8333, 0.526], ["C", 0.6667, 1.0, 0.526], ["C", 0.8333, 0.3333, 0.526], ["C", 0.0, 0.6667, 0.526], ["C", 0.0, 0.1667, 0.526], ["Si", 0.1667, 0.5, 0.4849], ["Si", 0.3333, 0.8333, 0.4849], ["Si", 0.1667, 1.0, 0.4849], ["Si", 0.3333, 0.3333, 0.4849], ["Si", 0.5, 0.6667, 0.4849], ["Si", 0.5, 0.1667, 0.4849], ["Si", 0.6667, 0.5, 0.4849], ["Si", 0.8333, 0.8333, 0.4849], ["Si", 0.6667, 1.0, 0.4849], ["Si", 0.8333, 0.3333, 0.4849], ["Si", 0.0, 0.6667, 0.4849], ["Si", 0.0, 0.1667, 0.4849], ["C", 0.1667, 0.6667, 0.4712], ["C", 0.3333, 0.0, 0.4712], ["C", 0.1667, 0.1667, 0.4712], ["C", 0.3333, 0.5, 0.4712], ["C", 0.5, 0.8333, 0.4712], ["C", 0.5, 0.3333, 0.4712], ["C", 0.6667, 0.6667, 0.4712], ["C", 0.8333, 0.0, 0.4712], ["C", 0.6667, 0.1667, 0.4712], ["C", 0.8333, 0.5, 0.4712], ["C", 0.0, 0.8333, 0.4712], ["C", 0.0, 0.3333, 0.4712], ["Si", 0.1667, 0.6667, 0.4303], ["Si", 0.3333, 0.0, 0.4303], ["Si", 0.1667, 0.1667, 0.4303], ["Si", 0.3333, 0.5, 0.4303], ["Si", 0.5, 0.8333, 0.4303], ["Si", 0.5, 0.3333, 0.4303], ["Si", 0.6667, 0.6667, 0.4303], ["Si", 0.8333, 0.0, 0.4303], ["Si", 0.6667, 0.1667, 0.4303], ["Si", 0.8333, 0.5, 0.4303], ["Si", 0.0, 0.8333, 0.4303], ["Si", 0.0, 0.3333, 0.4303], ["C", 1.0, 0.5, 0.4168], ["C", 0.1667, 0.8333, 0.4168], ["C", 0.0, 0.0, 0.4168], ["C", 0.1667, 0.3333, 0.4168], ["C", 0.3333, 0.6667, 0.4168], ["C", 0.3333, 0.1667, 0.4168], ["C", 0.5, 0.5, 0.4168], ["C", 0.6667, 0.8333, 0.4168], ["C", 0.5, 1.0, 0.4168], ["C", 0.6667, 0.3333, 0.4168], ["C", 0.8333, 0.6667, 0.4168], ["C", 0.8333, 0.1667, 0.4168], ["Si", 1.0, 0.5, 0.3757], ["Si", 0.1667, 0.8333, 0.3757], ["Si", 0.0, 0.0, 0.3757], ["Si", 0.1667, 0.3333, 0.3757], ["Si", 0.3333, 0.6667, 0.3757], ["Si", 0.3333, 0.1667, 0.3757], ["Si", 0.5, 0.5, 0.3757], ["Si", 0.6667, 0.8333, 0.3757], ["Si", 0.5, 1.0, 0.3757], ["Si", 0.6667, 0.3333, 0.3757], ["Si", 0.8333, 0.6667, 0.3757], ["Si", 0.8333, 0.1667, 0.3757], ["C", 0.1667, 0.6667, 0.3621], ["C", 0.3333, 0.0, 0.3621], ["C", 0.1667, 0.1667, 0.3621], ["C", 0.3333, 0.5, 0.3621], ["C", 0.5, 0.8333, 0.3621], ["C", 0.5, 0.3333, 0.3621], ["C", 0.6667, 0.6667, 0.3621], ["C", 0.8333, 0.0, 0.3621], ["C", 0.6667, 0.1667, 0.3621], ["C", 0.8333, 0.5, 0.3621], ["C", 0.0, 0.8333, 0.3621], ["C", 0.0, 0.3333, 0.3621], ["H", 0.1667, 0.6667, 0.3389], ["H", 0.3333, 0.0, 0.3389], ["H", 0.1667, 0.1667, 0.3389], ["H", 0.3333, 0.5, 0.3389], ["H", 0.5, 0.8333, 0.3389], ["H", 0.5, 0.3333, 0.3389], ["H", 0.6667, 0.6667, 0.3389], ["H", 0.8333, 0.0, 0.3389], ["H", 0.6667, 0.1667, 0.3389], ["H", 0.8333, 0.5, 0.3389], ["H", 0.0, 0.8333, 0.3389], ["H", 0.0, 0.3333, 0.3389], ["Si", 0.9979, 0.4997, 0.9968], ["Si", 0.1618, 0.8283, 0.9994], ["Si", 0.0001, 0.0001, 0.9995], ["Si", 0.165, 0.3274, 0.9968], ["Si", 0.3343, 0.6622, 0.9992], ["Si", 0.3369, 0.1665, 0.9998], ["Si", 0.4968, 0.4968, 0.9994], ["Si", 0.668, 0.8432, 0.0002], ["Si", 0.4955, 0.9963, 0.0103], ["Si", 0.6656, 0.333, 0.9989], ["Si", 0.8276, 0.6674, 0.9973], ["Si", 0.8395, 0.1679, 0.9997], ["C", 0.1667, 0.6644, 0.0124], ["C", 0.3285, 0.9964, 0.0142], ["C", 0.1678, 0.1648, 0.0129], ["C", 0.33, 0.4948, 0.0128], ["C", 0.4976, 0.8305, 0.0149], ["C", 0.5015, 0.3335, 0.0137], ["C", 0.6635, 0.6694, 0.012], ["C", 0.8361, 0.0025, 0.0142], ["C", 0.6669, 0.1649, 0.013], ["C", 0.8318, 0.5013, 0.0118], ["C", 0.9962, 0.8309, 0.0126], ["C", 0.0019, 0.3353, 0.0122], ["Si", 0.1657, 0.665, 0.0536], ["Si", 0.3311, 0.999, 0.0557], ["Si", 0.167, 0.1671, 0.0539], ["Si", 0.3315, 0.4978, 0.0538], ["Si", 0.4992, 0.8316, 0.0559], ["Si", 0.5004, 0.3344, 0.0543], ["Si", 0.6668, 0.6672, 0.0537], ["Si", 0.8347, 0.0006, 0.0546], ["Si", 0.6678, 0.1673, 0.0553], ["Si", 0.8332, 0.5012, 0.0534], ["Si", 0.9984, 0.832, 0.0539], ["Si", 0.0014, 0.3341, 0.0535], ["C", 0.1667, 0.5, 0.0681], ["C", 0.3333, 0.8333, 0.0681], ["C", 0.1667, 1.0, 0.0681], ["C", 0.3333, 0.3333, 0.0681], ["C", 0.5, 0.6667, 0.0681], ["C", 0.5, 0.1667, 0.0681], ["C", 0.6667, 0.5, 0.0681], ["C", 0.8333, 0.8333, 0.0681], ["C", 0.6667, 1.0, 0.0681], ["C", 0.8333, 0.3333, 0.0681], ["C", 0.0, 0.6667, 0.0681], ["C", 0.0, 0.1667, 0.0681], ["Si", 0.1667, 0.5, 0.1092], ["Si", 0.3333, 0.8333, 0.1092], ["Si", 0.1667, 1.0, 0.1092], ["Si", 0.3333, 0.3333, 0.1092], ["Si", 0.5, 0.6667, 0.1092], ["Si", 0.5, 0.1667, 0.1092], ["Si", 0.6667, 0.5, 0.1092], ["Si", 0.8333, 0.8333, 0.1092], ["Si", 0.6667, 1.0, 0.1092], ["Si", 0.8333, 0.3333, 0.1092], ["Si", 0.0, 0.6667, 0.1092], ["Si", 0.0, 0.1667, 0.1092], ["C", 0.1667, 0.6667, 0.1228], ["C", 0.3333, 0.0, 0.1228], ["C", 0.1667, 0.1667, 0.1228], ["C", 0.3333, 0.5, 0.1228], ["C", 0.5, 0.8333, 0.1228], ["C", 0.5, 0.3333, 0.1228], ["C", 0.6667, 0.6667, 0.1228], ["C", 0.8333, 0.0, 0.1228], ["C", 0.6667, 0.1667, 0.1228], ["C", 0.8333, 0.5, 0.1228], ["C", 0.0, 0.8333, 0.1228], ["C", 0.0, 0.3333, 0.1228], ["Si", 0.1667, 0.6667, 0.1638], ["Si", 0.3333, 0.0, 0.1638], ["Si", 0.1667, 0.1667, 0.1638], ["Si", 0.3333, 0.5, 0.1638], ["Si", 0.5, 0.8333, 0.1638], ["Si", 0.5, 0.3333, 0.1638], ["Si", 0.6667, 0.6667, 0.1638], ["Si", 0.8333, 0.0, 0.1638], ["Si", 0.6667, 0.1667, 0.1638], ["Si", 0.8333, 0.5, 0.1638], ["Si", 0.0, 0.8333, 0.1638], ["Si", 0.0, 0.3333, 0.1638], ["C", 1.0, 0.5, 0.1773], ["C", 0.1667, 0.8333, 0.1773], ["C", 0.0, 0.0, 0.1773], ["C", 0.1667, 0.3333, 0.1773], ["C", 0.3333, 0.6667, 0.1773], ["C", 0.3333, 0.1667, 0.1773], ["C", 0.5, 0.5, 0.1773], ["C", 0.6667, 0.8333, 0.1773], ["C", 0.5, 1.0, 0.1773], ["C", 0.6667, 0.3333, 0.1773], ["C", 0.8333, 0.6667, 0.1773], ["C", 0.8333, 0.1667, 0.1773], ["Si", 1.0, 0.5, 0.2183], ["Si", 0.1667, 0.8333, 0.2183], ["Si", 0.0, 0.0, 0.2183], ["Si", 0.1667, 0.3333, 0.2183], ["Si", 0.3333, 0.6667, 0.2183], ["Si", 0.3333, 0.1667, 0.2183], ["Si", 0.5, 0.5, 0.2183], ["Si", 0.6667, 0.8333, 0.2183], ["Si", 0.5, 1.0, 0.2183], ["Si", 0.6667, 0.3333, 0.2183], ["Si", 0.8333, 0.6667, 0.2183], ["Si", 0.8333, 0.1667, 0.2183], ["C", 0.1667, 0.6667, 0.232], ["C", 0.3333, 0.0, 0.232], ["C", 0.1667, 0.1667, 0.232], ["C", 0.3333, 0.5, 0.232], ["C", 0.5, 0.8333, 0.232], ["C", 0.5, 0.3333, 0.232], ["C", 0.6667, 0.6667, 0.232], ["C", 0.8333, 0.0, 0.232], ["C", 0.6667, 0.1667, 0.232], ["C", 0.8333, 0.5, 0.232], ["C", 0.0, 0.8333, 0.232], ["C", 0.0, 0.3333, 0.232], ["H", 0.1667, 0.6667, 0.2552], ["H", 0.3333, 0.0, 0.2552], ["H", 0.1667, 0.1667, 0.2552], ["H", 0.3333, 0.5, 0.2552], ["H", 0.5, 0.8333, 0.2552], ["H", 0.5, 0.3333, 0.2552], ["H", 0.6667, 0.6667, 0.2552], ["H", 0.8333, 0.0, 0.2552], ["H", 0.6667, 0.1667, 0.2552], ["H", 0.8333, 0.5, 0.2552], ["H", 0.0, 0.8333, 0.2552], ["H", 0.0, 0.3333, 0.2552], ["O", 0.3668, 0.1819, 0.8181], ["O", 0.9403, 0.0232, 0.7035], ["Sc", 0.1617, 0.4955, 0.6602], ["O", 0.6602, 0.4327, 0.8092], ["Sc", 0.5454, 0.9754, 0.8241], ["O", 0.2566, 0.5561, 0.7605], ["Sc", 0.7254, 0.2172, 0.8779], ["O", 0.3284, 0.6648, 0.6314], ["O", 0.6757, 0.6868, 0.6797], ["O", 0.093, 0.4927, 0.8308], ["O", 0.4456, 0.1245, 0.7583], ["Sc", 0.6839, 0.5628, 0.7135], ["O", 0.2953, 0.0627, 0.6948], ["O", 0.0013, 0.0214, 0.8442], ["Sc", 0.3825, 0.0303, 0.8897], ["Sc", 0.1285, 0.057, 0.8805], ["O", 0.8378, 0.6705, 0.6285], ["Sc", 0.9609, 0.1309, 0.9342], ["O", 0.4972, 0.5031, 0.6301], ["Nd", 0.8397, 0.9667, 0.656], ["O", 0.2444, 0.2625, 0.728], ["O", 0.5395, 0.0805, 0.8577], ["Nd", 0.0111, 0.5794, 0.7228], ["O", 0.9075, 0.9325, 0.906], ["O", 0.5377, 0.3746, 0.6847], ["O", 0.3414, 0.1666, 0.63], ["Nd", 0.7658, 0.2789, 0.6681], ["O", 0.0016, 0.9383, 0.778], ["O", 0.6601, 0.8714, 0.9657], ["Nd", 0.6174, 0.6883, 0.9353], ["O", 0.5587, 0.4029, 0.743], ["Nd", 0.0432, 0.6491, 0.8633], ["Sc", 0.8371, 0.0102, 0.8696], ["Nd", 0.8644, 0.3797, 0.8109], ["O", 0.1969, 0.9114, 0.8626], ["O", 0.9966, 0.5074, 0.9617], ["Nd", 0.8232, 0.6453, 0.7808], ["O", 0.1734, 0.7953, 0.7449], ["Sc", 0.4849, 0.2967, 0.7847], ["Sc", 0.1111, 0.3742, 0.8666], ["O", 0.5879, 0.2139, 0.9092], ["Sc", 0.0222, 0.8606, 0.9357], ["O", 0.885, 0.475, 0.7651], ["O", 0.5932, 0.6523, 0.7402], ["Nd", 0.7741, 0.4714, 0.9245], ["O", 0.9906, 0.9986, 0.9639], ["O", 0.3851, 0.4191, 0.7861], ["Sc", 0.6645, 0.5141, 0.6523], ["Nd", 0.2949, 0.2693, 0.6665], ["Nd", 0.1798, 0.9467, 0.8134], ["O", 0.9898, 0.6858, 0.9117], ["O", 0.6364, 0.1758, 0.7112], ["Nd", 0.0207, 0.2442, 0.7323], ["O", 0.4961, 0.4912, 0.9639], ["O", 0.1665, 0.3408, 0.632], ["O", 0.5382, 0.8573, 0.6813], ["Sc", 0.2174, 0.4427, 0.803], ["O", 0.8857, 0.7079, 0.7298], ["O", 0.8886, 0.2111, 0.852], ["Nd", 0.3556, 0.9133, 0.6659], ["O", 0.165, 0.8292, 0.6297], ["O", 0.6506, 0.8129, 0.6282], ["O", 0.8145, 0.6754, 0.9607], ["O", 0.668, 0.3158, 0.9641], ["Sc", 0.6262, 0.0998, 0.7548], ["O", 0.5118, 0.0147, 0.6301], ["Nd", 0.343, 0.2902, 0.9299], ["O", 0.8314, 0.1601, 0.6323], ["O", 0.1556, 0.8285, 0.9644], ["O", 0.8345, 0.5277, 0.6813], ["Sc", 0.0008, 0.6648, 0.6514], ["Nd", 0.6765, 0.8681, 0.7205], ["O", 0.84, 0.1672, 0.9644], ["O", 0.8177, 0.4305, 0.8728], ["O", 0.9763, 0.688, 0.817], ["Nd", 0.1989, 0.6737, 0.9326], ["O", 0.2003, 0.0142, 0.9173], ["Nd", 0.0971, 0.9573, 0.7309], ["O", 0.1597, 0.3056, 0.9613], ["Sc", 0.3919, 0.4731, 0.7456], ["O", 0.6771, 0.3539, 0.6298], ["O", 0.4092, 0.8981, 0.9166], ["O", 0.0002, 0.5001, 0.6305], ["Sc", 0.4704, 0.2161, 0.7184], ["O", 0.1528, 0.5424, 0.8905], ["O", 0.5128, 0.8896, 0.7498], ["O", 0.5742, 0.499, 0.9051], ["Sc", 0.4951, 0.6788, 0.6586], ["O", 0.3595, 0.6697, 0.9644], ["O", 0.0341, 0.2839, 0.7867], ["Sc", 0.32, 0.7709, 0.7659], ["O", 0.1031, 0.2262, 0.8997], ["O", 0.1526, 0.6785, 0.6792], ["Nd", 0.4796, 0.38, 0.8506], ["O", 0.9957, 0.3694, 0.6927], ["O", 0.2836, 0.4069, 0.8435], ["Nd", 0.8847, 0.0531, 0.8014], ["O", 0.6908, 0.9165, 0.8367], ["O", 0.3466, 0.8545, 0.8058], ["O", 0.0187, 0.0037, 0.6295], ["O", 0.3461, 0.2062, 0.8812], ["O", 0.3563, 0.1587, 0.9656], ["O", 0.8057, 0.0706, 0.7514], ["Nd", 0.6037, 0.0724, 0.9435], ["O", 0.687, 0.1343, 0.7981], ["O", 0.3286, 0.5062, 0.6808], ["O", 0.7781, 0.0998, 0.9066]]}, "definitions": "The barrier for holes is the channel's valence edge less the insulator's, and that for electrons is the insulator's conduction edge less the channel's. By our own rule, the glass's valence edge passes over one filled level for every 20 anions, which in oxides usually puts it 0.2 to 0.7 eV under the highest, and with nitrogen can put it further. Its conduction edge passes over up to as many empty levels that are spread over fewer than ten atoms.", "run_times": ["r²SCAN and HSE06 on the channel's crystal in our DFT code (8 atoms): 8 s on 16 vCPUs (Intel Xeon).", "melt, quench and vibrations of the glass with PET-MAD, 6 runs (100 atoms): 2,525 to 7,124 s each on 4 vCPUs (AMD EPYC).", "r²SCAN relaxation of the glass in our DFT code, 6 runs (100 atoms): 123 to 867 s each on 16 vCPUs (AMD EPYC, Intel Xeon).", "levels of the glass in our DFT code, once with HSE06 and twice with dielectric-dependent PBE0, 6 runs (100 atoms): 252 to 1,923 s each on 16 vCPUs (AMD EPYC).", "melt and quench of the insulator on the channel with PET-MAD, 10 runs (275 atoms): 796 to 2,896 s each on 16 vCPUs (AMD EPYC, Intel Xeon).", "r²SCAN relaxation of the stack in our DFT code, 10 runs (371 atoms): 306 to 599 s each on 16 vCPUs (Intel Xeon)."]}